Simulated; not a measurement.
{"formula": "Ca2BN2Cl", "space_group": "Pnma", "property": "band gap under pressure", "method": {"name": "r²SCAN, from cells of slightly less and more volume with the shape and atoms relaxed, at 0 K", "program": "dft", "known_error": "In our tests of r²SCAN on nine mostly stiff crystals without moments, the gap's dE/d ln V was on average 1.0 eV from the measured one and its dE/dP 7 meV per GPa, though a soft crystal's error per GPa can be many times that."}, "notes": ["The remaining notes are on the crystal's structure and ground state.", "The gap in r²SCAN is typically 20 to 30% too narrow, by our tests."], "structure": {"cell": {"a": 11.639, "b": 3.889, "c": 8.989}, "sites": [["Ca", "4c", 0.0898, 0.25, 0.1091], ["Ca", "4c", 0.17, 0.25, 0.5502], ["B", "4c", 0.3346, 0.25, 0.3185], ["N", "4c", 0.2871, 0.25, 0.1837], ["N", "4c", 0.3775, 0.25, 0.4575], ["Cl", "4c", 0.4387, 0.25, 0.8471]], "relaxed_in": "r²SCAN", "starting_structure": "a measured one from the Crystallography Open Database"}, "values": {"gap_slope_with_pressure_meV_per_GPa": 69.2, "gap_slope_with_log_volume_eV": -4.57, "least_direct_gap_slope_with_log_volume_eV": -4.32, "hydrostatic_bulk_modulus_GPa": 66.1}, "ground_state": {"method": "r²SCAN", "program": "dft", "energy_above_hull_meV_per_atom": 0, "band_gap_eV": 3.89, "magnetic_order": "none"}, "notes_on_the_results": {"notes": ["With 2% less and more volume (steps of 0.02 in ln V), and the shape and atoms relaxed, the pressure changes by +1.38 and −1.26 GPa, which is a bulk modulus of 66.1 GPa. Each 1% of volume changes a by 0.34%, b by 0.42% and c by 0.23%.", "The r²SCAN gap changes by +92 meV when squeezed and by −91 meV when stretched, so dE/d ln V is −4.57 eV and dE/dP is 69.2 meV per GPa.", "The least direct gap changes by +87 meV when squeezed and by −86 meV when stretched, so its dE/d ln V is −4.32 eV and its dE/dP is 65.4 meV per GPa."]}, "run_times": {"this_property": ["r²SCAN relaxation in a fixed cell, 6 runs (24 atoms, 120 k-points): from 15 s (2 steps) to 23 s (5 steps) on 16 vCPUs (AMD EPYC), summing to 1.9 min.", "r²SCAN single point with band energies, 3 runs (24 atoms, 24 k-points): from 6 s (bands at 27 k-points) to 10 s (bands at 40 k-points) on 16 vCPUs (AMD EPYC), summing to 26 s.", "Together these used 38 vCPU-minutes."]}}